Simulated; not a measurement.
{"property": "capture of carriers at a defect's level", "host": "4H-SiC", "formula": "SiC", "space_group": "P6_3mc", "defect": "B on a site of C next to an interstitial H", "symbol": "B_C–H_i", "level": "(-1/-2)", "lies_on": "the quasi-cubic site of C", "series": ["Capture at the levels of B_C–H_i in 4H-SiC", "Capture at the (-1/-2) level of B_C in 4H-SiC, alone and with a neighbouring defect", "Capture at the (-1/-2) level of H_i in 4H-SiC, alone and with a neighbouring defect"], "method": "Every value is calculated by DFT, and not measured, in our plane-wave PAW DFT code. Each is under its method's name: the screened hybrid HSE06; DD-r²SCAN, which is r²SCAN with a share of 1/ε∞ = 0.151 of unscreened exact exchange; the middle-range hybrid HISS; or plain r²SCAN, whose gap is too narrow. The cell has 160 sites, on r²SCAN's lattice, with a shifted 2×2×2 k-mesh and smooth cutoffs centred on 480 eV (HSE06 and HISS) and 510 eV (DD-r²SCAN and r²SCAN). Each charge's start came from a search of many sites, shapes and spins in r²SCAN and HSE06, on an earlier build. HSE06 relaxed those starts. To find two states that a downhill path joins, one charge's structure is then given the other charge and relaxed. Each method relaxed both states at those spins, and followed each along the line through the minima, with closed shells kept unpolarised. Lower electronic states were searched for at both minima's structures, and not at the other points. The points take a looser SCF tolerance than the default, which moved a test's energy by under 0.2 meV. Where the carrier leaves its orbital on the defect, the difference of the two curves is extended as a straight line. Levels have Kumagai and Oba's correction (Phys. Rev. B 89, 195205), and count from that method's own band edges. The ions beyond the cell are added, as a second vibration that a point charge displaces, to the relaxation energies, Huang–Rhys factors, light, barriers and cross-sections. Cross-sections follow Alkauskas, Yan and Van de Walle (Phys. Rev. B 90, 075202), on each method's anharmonic curves. All take HSE06's electron–phonon coupling with the bands within 26 meV of the edge, uncorrected for the cell's charge, and a point charge's Sommerfeld factor at HSE06's harmonic mean mass. That analysis is by our own code. There is no spin–orbit coupling, dispersion term, vibrational entropy or narrowing of the gap by vibrations.", "lab_check": {"result": "This kind missed most of the marks that were set before it was compared with measurements. Only its levels passed. The figures are HSE06's, mostly for Si, Ge and GaN, and no gate oxide or silicon nitride was checked.", "levels": "Passed in HSE06 and DD-r²SCAN, and missed in the other two. 55 of 57 were found, and missed by 0.13 eV on average (10% of the gap), and by up to 0.67. DD-r²SCAN's missed by 0.13, HISS's by 0.18 and r²SCAN's by 0.28. Differences within a host missed by 0.14 eV, which is 90% of their mean size, though those over 0.2 eV had the right sign in 93% of pairs. The only three in oxides (Ga₂O₃ and ZnO) were all about 0.4 eV too shallow (34 to 71% of their depth). HSE06's gaps of GaN and AlN are 8% too narrow, and the other hybrids' 5 to 16% too wide. Oxides' gaps may be further off.", "relaxation_energies": "Missed. 20 were too large by 0.17 eV on average (53% of the measured mean), as an offset and not a factor, and the other hybrids' were larger still. In GaN about 0.07 eV of that comes from how the measured ones are defined. Changes within a host were good to 28%, and those over 0.1 eV had the right sign in 96% of pairs. Ten phonon energies were 37% too low, largely as they leave out the ions beyond the cell.", "light": "Missed. All 16 energies were too low, by 0.45 eV on average (17%; DD-r²SCAN's missed by 12% and HISS's by 11%) and by up to 1.3 in ZnO, though changes over 0.2 eV within a host all had the right sign. Ten widths in GaN were within 11% on average, but their order was unreliable.", "cross_sections": "Missed badly. 30 of 44 got a value. The 16 that release under three times their relaxation energy were off by a median factor of 10, and by up to 10⁵. The other 14 were off by a median factor of about 6,000, and by up to 10¹⁰ or more, nearly all too low, as were all 7 at attractive centres.", "barriers": "Missed. The cross-sections' own had a value for only 11, which missed by 0.02 eV on average, or as much as their size. Of the 16 classical barriers on the curves, 8 were under 0.1 eV, and the rest were 0.12 to 2.3 eV. So a high barrier or a small cross-section here doesn't show that the real capture is slow."}, "known_error": "A random sample, of 69 levels of 25 defects, was repeated in HSE06 in a cell about twice as large, at one k-point. In gaps over 2 eV the levels moved by 0.3% of the gap on average, the relaxation energies by 1.5% of their mean and the barriers by 5% of theirs. In narrower gaps those were 1.3%, 7% and 27%, the last mostly in a few cases. Cross-sections typically moved under twofold, but at worst by over 10⁵ (in Ge). By the later, fuller set of those repeats, about one in nine distances between the minima, and one in seven Huang–Rhys factors, moved by 10% or more. Searching 26 crossings in all coordinates changed their barriers by about 20% of their mean, and lowered 5 by over 0.1 eV. In a small cell, VASP's HSE06 repeated 172 sums of the two relaxation energies to 0.3% of their mean in the wider gaps, and to 0.5% in the narrower. In one more it ended in another electronic state, and was 55% higher. A barrier that rests on an extended curve is rough. Searching 61 defects again, with three times the random moves, found a lower state at 7 of their 183 stable charges (4%).", "definitions": "Q is the mass-weighted distance along the straight line from the higher charge's minimum (x = 0) to the lower's (x = 1). A charge's relaxation energy is its energy at the other's structure above its own minimum. Its phonon energy is from the cell's curvature along Q about that minimum, and its Huang–Rhys factor counts the phonons in its relaxation. A barrier on the curves is the least classical energy at which the two states meet, with the carrier at its band's edge. Tunnelling or a crossing off the line can make a real activation energy far lower, and a repulsive centre's field adds to it. Marcus's is (released − λ)²/4λ, for the mean relaxation energy λ, where the two are within twofold. A capture is inverted if it releases more than the final charge's relaxation energy. Light's energies are vertical ones, between the level and that band's edge. They're given where they lie in the gap and both charges keep the carrier on the defect, and don't show that it glows. A width is at half height, for a Gaussian. It takes one vibration along the line for all those in the cell, and so is narrower than they would give wherever soft and stiff ones both take part. A cross-section is for direct capture by many phonons alone, into one final structure, and is the coefficient over √(3kT/m), with the density-of-states mass. It leaves out capture through excited or hydrogen-like states, other vibrations, Auger capture and light, so a real one can be far larger. The carrier is taken to be in its band, though many oxides trap holes by themselves. A host's atom between the sites, with an empty site beside it, has sometimes just swung aside by about 1 Å, with its bonds whole. A small v is a vacancy.", "notes_with_values_in_HSE06_unless_they_name_another_method": ["Some of these results are doubtful; see the notes after them."], "band_gap_eV": {"HSE06": 3.14, "DD-r²SCAN": 3.5, "HISS": 3.68, "r²SCAN": 2.61}, "level_above_valence_band_eV": {"HSE06": 2.3, "DD-r²SCAN": 2.4, "HISS": 2.56, "r²SCAN": 1.93}, "distance_between_the_minima_u½Å": {"HSE06": 1.73, "DD-r²SCAN": 1.66, "HISS": 1.67, "r²SCAN": 1.75}, "longest_move_of_an_atom_Å": {"HSE06": 0.89, "DD-r²SCAN": 0.86, "HISS": 0.87, "r²SCAN": 0.91}, "part_of_each_relaxation_energy_from_ions_beyond_the_cell_eV": 0.09, "states": [{"charge": -1, "net_spin_μB": 1, "structure_in_HSE06": "One H lies between the sites, with 1 B at 1.31 Å and 2 Si at 1.69 Å. One B lies on a 4-fold site of C, with 1 H at 1.31 Å and 4 Si at 1.93 to 1.99 Å. Those two atoms are 1.31 Å apart.", "relaxation_energy_eV": {"HSE06": 0.98, "DD-r²SCAN": 0.96, "HISS": 1.08, "r²SCAN": 0.91}, "phonon_energy_meV": {"HSE06": 97, "DD-r²SCAN": 89, "HISS": 90, "r²SCAN": 99}, "Huang_Rhys_factor": {"HSE06": 9.9, "DD-r²SCAN": 10.0, "HISS": 12.0, "r²SCAN": 9.0}}, {"charge": -2, "net_spin_μB": 0, "structure_in_HSE06": "One H lies between the sites, with 4 Si at 1.73 to 1.90 Å. One B lies on a 4-fold site of C, with 4 Si at 1.89 to 1.92 Å and 1 H at 2.28 Å. Those two atoms are 2.28 Å apart.", "relaxation_is_a_rough_one_from_an_extended_curve_in": "HSE06, DD-r²SCAN, HISS and r²SCAN", "relaxation_energy_eV": {"HSE06": 1.71, "DD-r²SCAN": 1.8, "HISS": 1.96, "r²SCAN": 1.71}, "phonon_energy_meV": {"HSE06": 103, "DD-r²SCAN": 104, "HISS": 108, "r²SCAN": 103}, "Huang_Rhys_factor": {"HSE06": 16.0, "DD-r²SCAN": 17.0, "HISS": 18.0, "r²SCAN": 17.0}}], "electron_capture": {"reaction": "B_C–H_i(-1) + e⁻ → B_C–H_i(-2)", "centre": "repulsive", "energy_released_eV": {"HSE06": 0.84, "DD-r²SCAN": 1.11, "HISS": 1.12, "r²SCAN": 0.67}, "Marcus's_barrier_eV": {"HSE06": 0.05, "DD-r²SCAN": 0.01, "HISS": 0.03, "r²SCAN": 0.08}, "absorbed_light_that_frees_the_carrier_eV": {"HSE06": 1.82, "DD-r²SCAN": 2.07, "HISS": 2.2, "r²SCAN": 1.58}, "direct_multiphonon_cross_section_at_300_K_cm²": {"HSE06": 4.4e-19, "DD-r²SCAN": 6e-18, "HISS": 2.4e-18, "r²SCAN": 1.2e-19}, "its_range_among_the_hybrids_in_decades": 1.1, "in_HSE06": {"coupling_eV_per_u½Å": 0.062, "coupling_taken_at": "B_C–H_i(-2)", "Sommerfeld_factor_at_300_K": 0.014, "coefficient_at_300_K_cm³_per_s": 8.6e-12, "cross_section_cm²": {"150 K": 2.8e-20, "450 K": 2.5e-18}, "its_activation_energy_near_300_K_eV": 0.12}}, "hole_capture": {"reaction": "B_C–H_i(-2) + h⁺ → B_C–H_i(-1)", "centre": "attractive", "energy_released_eV": {"HSE06": 2.3, "DD-r²SCAN": 2.4, "HISS": 2.56, "r²SCAN": 1.93}, "barrier_on_the_curves_eV": {"HSE06": "not found, as the level stops moving", "DD-r²SCAN": "not found, as the level stops moving", "HISS": "not found, as the level stops moving", "r²SCAN": "not found, as the level stops moving"}, "Marcus's_barrier_eV": {"HSE06": 0.17, "DD-r²SCAN": 0.19, "HISS": 0.18, "r²SCAN": 0.08}, "emitted_light_eV": {"HSE06": 1.32, "DD-r²SCAN": 1.43, "HISS": 1.48, "r²SCAN": 1.03}, "its_width_at_0_K_eV": {"HSE06": 0.46, "DD-r²SCAN": 0.47, "HISS": 0.5, "r²SCAN": 0.44}, "no_cross_section": "The curves give none."}, "agreement_between_methods": {"the_level_lies": {"in the gap's upper half": "HSE06, DD-r²SCAN, HISS and r²SCAN"}, "the_electron's_capture_is": {"not inverted": "HSE06, DD-r²SCAN, HISS and r²SCAN"}, "the_hole's_capture_is": {"inverted": "HSE06, DD-r²SCAN, HISS and r²SCAN"}, "range_of_λ_among_the_hybrids_as_percent_of_its_mean": 12}, "atoms_in_HSE06": {"orbital_that_takes_the_carrier": "By Löwdin's projections at x = 0.5 and one k-point, which can make like atoms differ, it has 23% on H1 (mostly s) and 17% on B1 (mostly p), and 5% on the half of the atoms that is furthest from the defect.", "bonds_and_near_distances_that_change_most_Å_from_-1_to_-2": ["H1–B1 1.305 → 2.277", "Si5–H1 2.418 → 1.733", "Si6–H1 2.418 → 1.736", "Si2–H1 1.694 → 1.902", "Si1–H1 1.686 → 1.882", "Si1–C6 1.871 → 1.946"], "columns": "atom | place at x = 0, in Å from the defect's middle | move to x = 1, in Å | moments at x = 0 and 1, in μB | Bader charges likewise", "nearest_atoms": ["B1 | 0.46 -0.27 0.38 | 0.06 -0.03 0.05 | 0.07 0.00 | -2.11 -2.83", "H1 | -0.46 0.27 -0.38 | -0.63 0.37 -0.50 | 0.06 0.00 | -0.62 -0.74", "Si1 | -1.13 0.65 1.12 | 0.06 -0.04 -0.12 | 0.07 0.00 | 2.73 2.69", "Si2 | 0.55 -0.31 -1.61 | -0.08 0.05 0.11 | 0.07 0.00 | 2.74 2.69", "Si3 | 0.47 -2.08 1.02 | 0.02 -0.01 0.02 | 0.05 0.00 | 2.70 2.70", "Si4 | 2.04 0.64 1.02 | 0.02 -0.02 0.02 | 0.05 0.00 | 2.70 2.70", "C1 | -2.62 -0.28 0.43 | -0.02 -0.01 0.01 | 0.01 0.00 | -2.87 -2.86", "C2 | -1.07 2.41 0.43 | 0.00 0.03 0.01 | 0.01 0.00 | -2.87 -2.86", "C3 | -1.04 -1.19 -2.15 | -0.01 -0.02 -0.01 | 0.01 0.00 | -2.86 -2.85", "C4 | 0.52 1.50 -2.15 | 0.01 0.02 -0.01 | 0.01 0.00 | -2.86 -2.85", "Si5 | -2.55 -0.27 -1.47 | 0.05 0.06 0.02 | 0.04 0.00 | 2.83 2.85", "Si6 | -1.04 2.34 -1.47 | -0.02 -0.07 0.02 | 0.04 0.00 | 2.83 2.85", "C5 | -2.59 1.49 -2.12 | -0.07 0.04 -0.05 | 0.01 0.00 | -2.87 -2.86", "C6 | -1.08 0.63 2.99 | 0.01 -0.01 -0.05 | 0.02 0.00 | -2.88 -2.87"]}, "curves_in_HSE06": {"columns": "x | Q in u½Å | the cell's energy in eV above its own minimum, of B_C–H_i(-1) | of B_C–H_i(-2). Brackets mark a point that the curve leaves out, as one charge's electrons are changing their state there or before it, and a dash one that wasn't obtained.", "points": ["-0.47 | -0.81 | 2.652 | –", "-0.41 | -0.70 | 1.637 | –", "-0.30 | -0.52 | 0.613 | (2.191)", "0.00 | 0.00 | 0.000 | (1.563)", "0.12 | 0.22 | 0.029 | 1.445", "0.25 | 0.43 | 0.085 | 1.254", "0.38 | 0.65 | 0.152 | 0.999", "0.50 | 0.87 | 0.233 | 0.714", "0.62 | 1.08 | 0.340 | 0.440", "0.75 | 1.30 | 0.480 | 0.211", "0.88 | 1.51 | 0.662 | 0.056", "1.00 | 1.73 | 0.892 | 0.000", "1.20 | 2.08 | 1.369 | 0.165", "1.38 | 2.38 | 1.915 | 0.615", "1.56 | 2.70 | 2.622 | 1.397", "1.76 | 3.05 | (3.555) | 2.563"]}, "host_crystal": {"primitive_cell_Å": ["3.0779 0.0000 0.0000", "-1.5390 2.6655 0.0000", "0.0000 0.0000 10.0772"], "supercell_matrix": [[0, 4, 0], [2, -1, -1], [-5, -2, 0]], "nearest_image_Å": 12.3, "means_over_directions_in_r²SCAN": {"optical_permittivity": 6.64, "static_permittivity": 10.0, "mean_longitudinal_optical_phonon_meV": 121}, "masses_of_one_band_and_valley_in_HSE06": {"electron": {"density_of_states": 0.35, "harmonic_mean": 0.34}, "hole": {"density_of_states": 1.6, "harmonic_mean": 0.68}}}, "notes_on_the_results": {"notes_with_values_in_HSE06_unless_they_name_another_method": ["B_C–H_i(-1) is never the lowest charge (a negative U), by at least 0.58 eV: 0 and -2 are equal at 2.87 eV from the valence band's edge, though their lowest states and its own aren't all on one kind of site.", "In the search for starts this pair at -2 lay above its separated parts at every Fermi level, so there it isn't bound, and would last only while they can't move.", "In HSE06, DD-r²SCAN, HISS and r²SCAN the level stops moving along the line before it reaches the valence band. An excited state, which an extended curve may follow, or other motions could still take it there, so this doesn't show that holes are captured slowly.", "In HSE06, DD-r²SCAN, HISS and r²SCAN the carrier moves to other atoms on the way to the valence band, and the curves follow it. Its first orbital might still reach the band.", "In HSE06, DD-r²SCAN, HISS and r²SCAN an atom moves by over 0.6 Å, so one straight vibration describes the change only roughly."]}, "run_times": ["HSE06 relaxation and search for lower electronic states in our DFT code, 3 runs (161 atoms): 23 to 32 s each on one H100.", "HSE06 in our DFT code: both charges' relaxations, the points of both curves, and the searches for lower electronic states (161 atoms): 234 s on one H100.", "HSE06 relaxation of the perfect supercell, and band edges in the primitive cell, in our DFT code (160 atoms): 14 s on one H200.", "HSE06 electron–phonon couplings with the band edges in our DFT code (161 atoms): 64 s on one H100.", "DD-r²SCAN in our DFT code: both charges' relaxations, the points of both curves, and the searches for lower electronic states (161 atoms): 301 s on one H100.", "DD-r²SCAN relaxation of the perfect supercell, and band edges in the primitive cell, in our DFT code (160 atoms): 15 s on one H200.", "HISS in our DFT code: both charges' relaxations, the points of both curves, and the searches for lower electronic states (161 atoms): 277 s on one H100.", "HISS relaxation of the perfect supercell, and band edges in the primitive cell, in our DFT code (160 atoms): 38 s on one H200.", "r²SCAN in our DFT code: both charges' relaxations, the points of both curves, and the searches for lower electronic states (161 atoms): 1,254 s on 32 vCPUs (AMD EPYC 9755).", "r²SCAN relaxation of the perfect supercell, and band edges in the primitive cell, in our DFT code (160 atoms): 17 s on 32 vCPUs (AMD EPYC)."]}